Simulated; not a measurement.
{"formula": "SrRuO3", "space_group": "C222_1", "property": "surface energy and work function", "of": {"face": "(0 1 0)", "terminations": ["Sr2O2, with 2 O at 0.86 Å beneath it as cut", "2 O, with Sr at 0.63 Å beneath it as cut"]}, "method": {"name": "r²SCAN on a slab", "program": "dft", "known_error": "In our r²SCAN tests on four faces of Fe and Ni, work functions were 0.25 to 1.0 eV too low, and Fe's mean surface energy matched measurement; other magnets' are untested."}, "notes": ["Those differ slightly, which adds to the error of any difference between the runs, and can by itself fail a check.", "The slab was started in the crystal's magnetic order, and no other was tried at the face.", "The surface stress is rough: in our test on one face of a metal, it went from 0.8 to 1.9 N/m with the mesh and the thickness.", "The moments are sizes, for each element's outermost atoms, however deep those lie. Each is within a sphere whose radius is about 0.4 of its atom's shortest bond, so a change in that bond at the face changes the value by that alone.", "The cut breaks 26.6 Sr–O (2.61 to 2.94 Å) and 3.8 Ru–O (1.98 Å) bonds per nm², besides 3.8 Sr–O (3.20 Å) contacts, for the two new faces together.", "The slab's two sides differ, so its energy and stress are their means, and any pair of numbers is in the order of the terminations.", "The slab is bare and stoichiometric. A learned potential (PET-OMat) chose its cut and starting positions, from which r²SCAN relaxed it, with its middle held. A reconstruction may have been missed, and no other thickness was tried.", "The remaining notes are on the crystal's structure and ground state.", "Without a U, r²SCAN can turn an insulating oxide or halide with moments into a metal.", "r²SCAN can give a metal moments that are too large, or that the real one lacks, and can choose the wrong order."], "caution": "The crystal's structure or ground state is in some doubt; see the notes after the results.", "structure": {"cell": {"a": 5.597, "b": 9.635, "c": 9.388}, "sites": [["Sr", "4a", 0.0328, 0, 0], ["Sr", "4b", 0, 0.3454, 0.25], ["Ru", "8c", 0.0365, 0.3309, 0.8828], ["O", "4a", 0.5765, 0, 0], ["O", "4b", 0, 0.8308, 0.25], ["O", "8c", 0.1731, 0.2492, 0.4723], ["O", "8c", 0.2368, 0.4104, 0.7231]], "relaxed_in": "r²SCAN", "starting_structure": "a calculated one from the Open Quantum Materials Database", "slab": {"atoms": 60, "thickness_A": 14.5, "surface_cell": {"a": 5.6, "b": 9.39, "gamma": 90.0}}}, "values": {"mean_surface_energy_J_per_m2": 1.15, "work_function_eV": [2.58, 4.26], "mean_tensile_surface_stress_averaged_over_directions_N_per_m": -0.1, "outer_atoms_move_out_from_slab_middle_A": [{"Sr": -0.36, "O": -0.16}, {"O": -0.19}], "moment_within_spheres_of_topmost_atoms_μB": [{"Ru": 0.97}, {"Ru": 0.58}], "their_moment_within_spheres_in_the_crystal_μB": [{"Ru": 0.87}, {"Ru": 0.87}]}, "measured": ["Measured on SrRuO3 (perovskite, Pnma): work function 5.2 eV.", "Measured on SrRuO3 (Pnma): work function 5.3 eV (approximate value)."], "ground_state": {"method": "r²SCAN", "program": "dft", "energy_above_hull_meV_per_atom": 27, "magnetic_order": "antiferromagnetic"}, "notes_on_the_results": {"notes": ["Another cut of this face gives 1.07 J/m².", "The remaining notes are on the crystal's structure and ground state.", "The crystal lies 27 meV per atom above another structure of this formula, one from the Materials Project in space group Pnma.", "The ground state leaves out spin–orbit coupling, which is strong on Ru, and can change or remove the moments, and with them the order and any gap."]}, "run_times": {"this_property": ["The learned potential PET-OMat, first guess at the structure, which DFT may not use (20 atoms): 8 s on 4 vCPUs (Intel Xeon).", "The learned potential PET-OMat, screening and relaxations of candidate slabs, 3 runs (at most 96 atoms): from 72 s (1 face) to 5.0 min (12 faces) on 16 vCPUs (AMD EPYC), summing to 9.1 min.", "r²SCAN relaxation in a fixed cell, 3 runs (60 atoms, 28 k-points, spin-polarised, cell with vacuum): from 5.3 min (6 steps) to 7.2 min (8 steps) on 16 vCPUs (AMD EPYC), summing to 19 min.", "r²SCAN single point, 8 runs (spin-polarised): from 1.9 min (20 atoms, 700 k-points) to 8.8 min (60 atoms, 60 k-points, cell with vacuum) on 16 vCPUs (AMD EPYC), summing to 41 min.", "r²SCAN single point, 2 runs (80 atoms, 60 k-points, spin-polarised, cell with vacuum): 6.9 to 7.3 min each on 32 vCPUs (AMD EPYC).", "r²SCAN relaxation in a fixed cell, with its SCF unconverged (40 atoms, 49 k-points, spin-polarised, cell with vacuum): 14 min on 16 vCPUs (AMD EPYC).", "r²SCAN relaxation in a fixed cell (40 atoms, 49 k-points, spin-polarised, cell with vacuum, 18 steps): 2.1 h on 32 vCPUs (AMD EPYC).", "r²SCAN relaxation in a fixed cell, 2 runs (80 atoms, 28 k-points, spin-polarised, cell with vacuum): 2.5 h (11 steps) and 3.2 h (17 steps) on 16 vCPUs (AMD EPYC).", "Together these used 186 vCPU-hours.", "These runs were for 6 cuts of its faces together."]}}